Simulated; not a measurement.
{"formula": "Cs2RbSr2Cl7", "space_group": "I4/mmm", "property": "refractive index and optical absorption", "method": {"name": "r²SCAN+rVV10 by independent particles, moved to HSE06's gap, without excitons, local fields, phonons or spin–orbit coupling", "program": "dft", "known_error": "In our tests on 54 crystals with direct gaps over 1.2 eV, it missed the refractive index measured below the gap by 3% on average, while Abbe numbers were about a quarter too high, and absorption near the edge was often only half the measured."}, "notes": ["The onsets rest on HSE06's gap, which is too narrow in such halides, and leave out excitons, which lower a real edge and so take back part of that error. In our tests on five, that gap lay from 1.5 eV under the measured edge of absorption to 0.3 above it.", "The remaining notes are on the crystal's structure and ground state.", "The gap of a halide in r²SCAN+rVV10 is typically 25 to 35% too narrow, by our tests."], "structure": {"cell": {"a": 5.589, "c": 28.229}, "sites": [["Cs", "4e", 0, 0, 0.1811], ["Rb", "2a", 0, 0, 0], ["Sr", "4e", 0, 0, 0.4], ["Cl", "2b", 0, 0, 0.5], ["Cl", "4e", 0, 0, 0.3001], ["Cl", "8g", 0, 0.5, 0.0942]], "relaxed_in": "r²SCAN+rVV10", "starting_structure": "a calculated one from the Alexandria database"}, "values": {"refractive_index_at_long_wavelengths": 1.58, "electronic_permittivity": 2.5, "refractive_index_at_589_nm": 1.6, "birefringence_at_long_wavelengths": 0.006, "birefringence_at_589_nm": 0.006, "abbe_number": 47, "onset_of_direct_absorption_at_1_per_μm_eV": 6.34, "onset_above_band_gap_eV": 0.15, "onset_of_direct_absorption_at_10_per_μm_eV": 7.38, "direct_absorption_at_589_nm_per_μm": 0, "efficiency_of_an_ideal_solar_cell_0.5_μm_thick_by_direct_absorption_percent": 0.0}, "ground_state": {"method": "r²SCAN+rVV10", "program": "dft", "energy_above_hull_meV_per_atom": 61, "magnetic_order": "none"}, "notes_on_the_results": {"notes": ["Every transition is moved up by 0.74 eV, which makes the least direct gap 6.31 eV, as in HSE06. The band gap in HSE06 is 6.18 eV, and without phonons nothing is absorbed between the two.", "The transition across r²SCAN+rVV10's least direct gap, at Γ, is allowed: its Kane energy 2|p|²/m is 4.38 eV, as a mean over polarisations (4.4 across c and 4.5 along c). That is summed over the 3 transitions within about 0.03 eV of the lowest.", "The polarisations' onsets lie close together: their spread, from where one reaches 1 per μm to where all do, is 0.02 eV.", "Up to 13 eV, the mean ε₂, smoothed by 0.1 eV, has peaks of 2.9 at 7.9 eV, 3.4 at 8.8 eV and 3.0 at 10.8 eV."]}, "run_times": {"this_property": ["HSE06 single point with band energies (12 atoms, 25 k-points, bands at 4 k-points): 9 s on 16 vCPUs (AMD EPYC).", "r²SCAN+rVV10 single point with independent-particle optics (12 atoms, 49 k-points, 140 bands, k·p interpolation between the k-points): 74 s on 4 vCPUs (Intel Xeon).", "r²SCAN+rVV10 single point with independent-particle optics (12 atoms, 49 k-points, 1 k-point for the optics, 56 empty bands): 43 s on 4 vCPUs (Intel Xeon).", "Together these used 10 vCPU-minutes."]}}